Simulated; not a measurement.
{"formula": "ZnSc2S4", "space_group": "Fd-3m", "property": "infrared spectrum", "method": {"name": "r²SCAN, from the harmonic vibrations at Γ and the Born charges", "program": "dft", "known_error": "In our tests of r²SCAN on 200 measured infrared and Raman lines of 41 crystals, half of the frequencies were within 1.6% and nine in ten within 7%, soft ones worst, but no intensity was compared with a measurement."}, "notes": ["By symmetry, the optical modes are A1g + Eg + 3T2g, seen in Raman spectra alone; 4T1u, seen in infrared spectra alone; and 2A2u + 2Eu + T1g + 2T2u, seen in neither.", "The lines are at their harmonic, transverse frequencies. Stability away from Γ wasn't calculated. Intensities are areas, averaged over directions and for a mole of the formula as it's written. A relative one has the largest as 100, and is null where symmetry forbids the line. Only the main shares of the kinetic energy are given. A line with no motion named may still stretch bonds."], "caution": "The crystal's structure or ground state is in some doubt; see the notes after the results.", "values": {"infrared_active_lines": 4, "strongest_line_cm-1": 236, "its_intensity_km_per_mol": 3055, "total_intensity_km_per_mol": 4432, "highest_polar_longitudinal_frequency_cm-1": 400, "lines": [{"frequency_cm-1": 101, "symmetry": "T2u", "relative_intensity": null, "raman_active": false, "kinetic_energy": "Sc 62%, S 38%"}, {"frequency_cm-1": 114, "symmetry": "T1u", "relative_intensity": 2, "raman_active": false, "kinetic_energy": "Zn 50%, S 26%, Sc 24%"}, {"frequency_cm-1": 131, "symmetry": "T2g", "relative_intensity": null, "raman_active": true, "kinetic_energy": "Zn 91%"}, {"frequency_cm-1": 156, "symmetry": "Eu", "relative_intensity": null, "raman_active": false, "kinetic_energy": "Sc 78%, S 22%"}, {"frequency_cm-1": 209, "symmetry": "T1g", "relative_intensity": null, "raman_active": false, "kinetic_energy": "S 100%"}, {"frequency_cm-1": 214, "symmetry": "Eg", "relative_intensity": null, "raman_active": true, "kinetic_energy": "S 100%"}, {"frequency_cm-1": 236, "symmetry": "T1u", "relative_intensity": 100, "raman_active": false, "kinetic_energy": "Sc 57%, S 43%"}, {"frequency_cm-1": 242, "symmetry": "T1u", "relative_intensity": 9, "raman_active": false, "kinetic_energy": "S 42%, Sc 31%, Zn 27%", "motion": "stretches Zn–S"}, {"frequency_cm-1": 245, "symmetry": "T2u", "relative_intensity": null, "raman_active": false, "kinetic_energy": "S 62%, Sc 38%"}, {"frequency_cm-1": 264, "symmetry": "T2g", "relative_intensity": null, "raman_active": true, "kinetic_energy": "S 95%"}, {"frequency_cm-1": 274, "symmetry": "Eu", "relative_intensity": null, "raman_active": false, "kinetic_energy": "S 78%, Sc 22%"}, {"frequency_cm-1": 293, "symmetry": "A2u", "relative_intensity": null, "raman_active": false, "kinetic_energy": "Sc 55%, S 45%"}, {"frequency_cm-1": 316, "symmetry": "T2g", "relative_intensity": null, "raman_active": true, "kinetic_energy": "S 96%", "motion": "stretches Zn–S"}, {"frequency_cm-1": 346, "symmetry": "T1u", "relative_intensity": 33, "raman_active": false, "kinetic_energy": "Sc 57%, S 43%"}, {"frequency_cm-1": 367, "symmetry": "A1g", "relative_intensity": null, "raman_active": true, "kinetic_energy": "S 100%", "motion": "stretches Zn–S"}, {"frequency_cm-1": 379, "symmetry": "A2u", "relative_intensity": null, "raman_active": false, "kinetic_energy": "S 55%, Sc 45%"}]}, "structure": {"origin_choice": 2, "cell": {"a": 10.491}, "sites": [["Zn", "8a", 0.125, 0.125, 0.125], ["Sc", "16d", 0.5, 0.5, 0.5], ["S", "32e", 0.2545, 0.2545, 0.2545]], "relaxed_in": "r²SCAN", "starting_structure": "a calculated one from the Materials Project"}, "ground_state": {"method": "r²SCAN", "program": "dft", "energy_above_hull_meV_per_atom": 3, "magnetic_order": "none"}, "notes_on_the_results": {"notes": ["The Born charges, as means over directions and each element's atoms, are 2.56 for Zn, 3.70 for Sc and −2.49 for S. A flat surface's strongest phonon polariton, at which the permittivity is −1, lies at 390 cm⁻¹.", "The remaining notes are on the crystal's structure and ground state.", "Learned potentials relaxed some other structures of this formula and put them higher, and DFT didn't calculate them, so one may still be lower.", "At its size, the gap in r²SCAN is typically 20 to 40% too narrow, by our tests, and can be under half the real one."]}, "run_times": {"this_property": ["r²SCAN DFPT Γ-point phonons, permittivity and Born charges with their ground state (14 atoms, 5×5×5 k-mesh, 5×5×5 k-mesh for the density and further k-points of its own for the field's response): 49 s on 16 vCPUs (AMD EPYC)."]}}